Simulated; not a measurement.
{"material": "amorphous Co₆₀Fe₂₀B₂₀", "nominal_atomic_percent": {"B": 20, "Co": 60, "Fe": 20}, "how_its_cells_were_made": "The learned potential PET-OMat-S 1.0 cooled 4 melts of about 100 atoms (starting temperature 2500 to 2900 K) at 69 to 79 K/ps, with its pressure corrected to DFT's, to 45% of their starting temperature, and then to 300 K in a few ps. VASP, in r²SCAN at one k-point, with collinear spin from a ferromagnetic start, then relaxed each glass's atoms and volume at 0 K. So fast a quench leaves more disorder than a real glass has, and the composition may really crystallise or unmix.", "cell": "Number 2 of 4. One cell's values scatter about the glass's.", "atoms_in_the_cell": {"B": 20, "Co": 60, "Fe": 20}, "structure": {"method": "A learned potential's quench, relaxed in r²SCAN by VASP.", "cubic_cell_side_angstrom": 10.006, "positions_angstrom": {"B": [[8.72, 2.1, 3.77], [4.34, 4.23, 5.73], [4.71, 2.8, 4.62], [2.9, 6.02, 3.97], [5.18, 1.27, 8.43], [5.87, 6.33, 2.75], [2.8, 4.98, 5.4], [0.07, 0.99, 3.34], [8.81, 4.2, 1.45], [9.03, 4.33, 8.03], [7.93, 8.49, 4.86], [5.85, 5.68, 9.23], [4.21, 8.07, 9.83], [3.05, 7.63, 4.62], [5.19, 0.06, 3.49], [0.73, 8.28, 6.8], [2.11, 1.0, 5.77], [0.34, 1.68, 9.23], [2.72, 4.09, 9.34], [2.45, 2.96, 3.01]], "Co": [[3.3, 3.4, 1.16], [0.09, 5.48, 2.18], [8.72, 0.29, 9.09], [5.42, 5.17, 7.25], [1.53, 4.59, 3.85], [2.49, 5.58, 1.72], [8.35, 4.84, 6.14], [0.36, 2.89, 2.8], [4.9, 5.17, 1.25], [3.99, 4.32, 3.45], [6.56, 4.45, 2.89], [9.66, 8.11, 8.56], [1.5, 5.84, 9.62], [1.94, 1.18, 3.84], [8.84, 3.0, 9.71], [6.08, 9.58, 9.54], [0.64, 9.38, 2.33], [7.02, 1.02, 7.59], [6.33, 4.11, 5.19], [7.69, 7.45, 9.72], [5.58, 2.95, 1.52], [7.82, 2.27, 5.62], [7.46, 8.69, 7.71], [5.05, 6.11, 4.7], [8.15, 9.02, 1.31], [4.14, 0.88, 5.11], [4.14, 1.69, 2.79], [1.65, 6.71, 5.71], [0.28, 5.97, 7.55], [8.63, 4.11, 3.88], [4.73, 3.46, 9.05], [3.83, 6.0, 9.31], [7.85, 2.56, 2.01], [2.12, 7.74, 8.27], [9.24, 5.46, 9.76], [4.73, 8.56, 4.84], [4.05, 7.13, 2.74], [4.48, 9.29, 1.5], [6.43, 0.53, 1.88], [2.76, 2.92, 5.28], [9.0, 7.4, 6.16], [0.89, 3.64, 8.37], [7.12, 3.55, 7.88], [2.49, 7.89, 0.84], [5.51, 7.49, 8.39], [5.05, 9.58, 7.13], [1.51, 7.26, 3.18], [8.9, 9.88, 6.34], [0.69, 9.14, 4.85], [7.65, 6.03, 7.97], [1.04, 0.34, 7.48], [5.73, 7.29, 0.86], [3.43, 9.66, 8.92], [2.94, 4.61, 7.36], [7.04, 4.48, 0.24], [6.35, 1.94, 3.87], [2.29, 1.96, 9.38], [6.77, 1.91, 9.8], [9.1, 7.84, 3.29], [9.78, 6.0, 4.51]], "Fe": [[0.12, 7.48, 0.89], [0.65, 4.14, 6.05], [3.86, 6.94, 6.73], [6.43, 7.39, 6.13], [2.77, 9.08, 6.25], [4.39, 1.32, 0.33], [5.35, 2.44, 6.63], [1.07, 9.64, 9.82], [2.06, 1.22, 1.54], [7.86, 6.31, 1.85], [9.19, 2.18, 7.47], [0.19, 1.75, 5.35], [8.26, 0.13, 3.56], [2.99, 9.27, 3.26], [6.56, 0.02, 5.39], [9.4, 1.1, 1.17], [0.94, 3.6, 0.73], [7.45, 6.31, 4.29], [3.26, 1.65, 7.37], [6.47, 8.31, 3.21]]}}, "density": {"method": "The volume that VASP's r²SCAN gave after the learned potential's quench.", "known_error": "Against 31 measured amorphous metals it was 3% high on average, and its root-mean-square error in a change was 9%.", "g_per_cm3": 8.07}}